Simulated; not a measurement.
{"formula": "Al2CO", "space_group": "Pna2_1", "property": "dielectric response", "method": {"name": "r²SCAN perturbation theory, at 0 K", "program": "dft", "known_error": "In our tests against measurements, in r²SCAN, electronic permittivities of main-group and closed-shell compounds were typically 4% too high (65 crystals), and static ones under 20 were 4% off (85, mostly measured at room temperature)."}, "notes": ["The indices and the reflectance, at normal incidence, hold well below the gap and above the vibrations, and the polarisability is by Clausius and Mossotti's relation. A single permittivity is a mean over directions, and the single index and the reflectance follow from the mean electronic permittivity. The principal indices are listed lowest first, and the birefringence is their spread.", "Tensors have x along a and y in the plane of a and b, and a Born tensor is that of the atom at its site's listed position, with a row for each direction of the field. An element's sites are numbered in the structure's order.", "The listed frequencies are harmonic, at Γ and transverse, with each degenerate set given once. Stability away from Γ wasn't calculated.", "The static permittivity is for a cell that keeps its shape, so it leaves out any part from a piezoelectric strain.", "The remaining notes are on the crystal's structure and ground state.", "The gap in r²SCAN is typically 20 to 30% too narrow, by our tests."], "caution": "Some of these results are doubtful; see the notes after them.", "structure": {"cell": {"a": 5.603, "b": 6.259, "c": 5.073}, "sites": [["Al", "4a", 0.0771, 0.1336, 0], ["Al", "4a", 0.0805, 0.618, 0.0049], ["C", "4a", 0.1015, 0.6236, 0.3842], ["O", "4a", 0.0795, 0.1239, 0.3819]], "relaxed_in": "r²SCAN", "starting_structure": "a calculated one from the Alexandria database"}, "values": {"static_permittivity": 10.8, "electronic_permittivity": 4.92, "ionic_permittivity": 5.86, "refractive_index": 2.22, "principal_refractive_indices": [2.198, 2.204, 2.254], "birefringence": 0.056, "reflectance_below_the_gap": 0.143, "electronic_polarisability_Å3_per_formula_unit": 6.02, "static_permittivity_tensor": [[10.8, 0, 0], [0, 10.1, 0], [0, 0, 11.5]], "electronic_permittivity_tensor": [[4.86, 0, 0], [0, 4.83, 0], [0, 0, 5.08]], "born_charges_e": [{"site": "Al1", "mean": 2.55, "tensor": [[2.74, -0.08, -0.01], [-0.2, 2.58, -0.15], [-0.03, -0.21, 2.35]]}, {"site": "Al2", "mean": 2.69, "tensor": [[2.42, 0.07, 0.05], [0.12, 2.56, 0.07], [-0.04, 0.09, 3.09]]}, {"site": "C", "mean": -2.63, "tensor": [[-2.68, -0.07, 0.01], [-0.12, -2.51, -0.03], [0.02, -0.02, -2.71]]}, {"site": "O", "mean": -2.61, "tensor": [[-2.47, -0.01, 0], [0.2, -2.63, 0.03], [-0.02, 0.03, -2.73]]}], "infrared_active_frequencies_cm-1": [192, 218, 269, 272, 273, 297, 326, 343, 358, 359, 394, 398, 405, 441, 449, 452, 460, 468, 481, 484, 497, 513, 516, 566, 722, 722, 765, 765, 781, 803, 820, 833, 859], "permittivity_that_each_adds": [0.01, 0.05, 0.06, 0.15, 0.05, 0.01, 0.68, 0.0, 0.05, 0.11, 0.0, 0.12, 0.01, 0.63, 0.24, 0.01, 0.03, 0.28, 0.16, 0.76, 0.91, 0.06, 0.06, 0.0, 0.3, 0.44, 0.05, 0.08, 0.14, 0.0, 0.0, 0.4, 0.01], "other_optical_frequencies_cm-1": [217, 266, 274, 340, 382, 443, 459, 483, 506, 725, 792, 857], "highest_polar_longitudinal_frequency_cm-1": 960}, "measured": ["Measured on Al2OC (hexagonal, P63mc): refractive index 2.11 (at 589 nm, in the basal plane).", "Measured on Al2OC (hexagonal, P63mc): refractive index 2.16 (at 589 nm, along c)."], "ground_state": {"method": "r²SCAN", "program": "dft", "energy_above_hull_meV_per_atom": 82, "magnetic_order": "none"}, "notes_on_the_results": {"notes": ["The k-mesh may be coarse for the vibrations. It wasn't refined further, since a small error in their forces would change the static permittivity by under 4%.", "Of the 5.86 that the ions add to the mean permittivity, 0.91 comes from the vibration at 497 cm⁻¹ (kinetic energy 79% O and 20% Al), 0.76 from that at 484 cm⁻¹ (79% O and 21% Al) and 0.68 from that at 326 cm⁻¹ (83% Al and 11% O). The lowest vibration that adds 0.1 or more is at 272 cm⁻¹ (84% Al), and adds 0.15. The polar vibrations' mean frequency, weighted by what each adds and taken over inverse squares, is 452 cm⁻¹.", "The lowest optical vibration's kinetic energy is 71% Al, 15% O and 14% C, and the highest one's 87% C and 12% Al."]}, "run_times": {"this_property": ["r²SCAN DFPT Γ-point phonons, permittivity and Born charges with their ground state (16 atoms, 54 k-points, further k-points of its own for the field's response): 21 s on 16 vCPUs (AMD EPYC)."]}}